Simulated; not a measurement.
{"formula": "Sc2ZnSn", "space_group": "P4/mmm", "property": "Mössbauer parameters", "of": {"nucleus": "119Sn"}, "method": {"name": "r²SCAN", "program": "dft", "known_error": "In our tests its isomer shifts missed 27 measured ones by 0.12 mm/s on average, and its splittings were typically a quarter off, and too large for tin(II)."}, "notes": ["The parameters are for atoms at rest. Velocities are for the γ ray of 23.87 keV. The splitting has the sign of eQVzz, for the excited level's tabulated quadrupole moment Q of −132 mb (Stone, IAEA, INDC(NDS)-0833, 2021).", "The hyperfine field rests on the calculated magnetic order, leaves out its orbital and dipolar parts, and isn't given as a value. At Sb in Pd₂MnSb it was 15% too large (Phys. Rev. C 13, OSTI 7362589).", "The isomer shift is against CaSnO₃ or SnO₂, from the density at the nucleus by a straight line that is fitted to the measured shifts of 27 sites. How well it ranks similar crystals hasn't been tested.", "Spin–orbit coupling is left out, which can move the gradients at and beside Sn. In our tests it moved some heavy elements' by next to nothing, and Bi's in Bi₂Se₃ by over half.", "The gradients are those of the magnetic state, whose order, uneven filling of the orbitals or slight distortion can give a site a gradient or an asymmetry that the structure's symmetry forbids.", "The remaining notes are on the crystal's structure and ground state.", "r²SCAN can give a metal moments that are too large, or that the real one lacks, and can choose the wrong order."], "caution": "The crystal's structure or ground state is in some doubt; see the notes after the results.", "structure": {"cell": {"a": 4.434, "c": 4.152}, "sites": [["Sc", "2e", 0, 0.5, 0.5], ["Zn", "1a", 0, 0, 0], ["Sn", "1c", 0.5, 0.5, 0]], "relaxed_in": "r²SCAN", "starting_structure": "a calculated one from the Alexandria database"}, "values": {"sites": {"Sn": {"isomer_shift_mm_per_s": 1.76, "quadrupole_splitting_mm_per_s": 1.11, "Vzz_1e21_V_per_m2": -13.4, "asymmetry": 0, "Vzz_axis": "along c", "contact_hyperfine_field_T": null}}}, "ground_state": {"method": "r²SCAN", "program": "dft", "energy_above_hull_meV_per_atom": 99, "magnetic_order": "antiferromagnetic", "kind_of_order_is_decided_in_this_method": false}, "notes_on_the_results": {"notes": ["At Sn the calculation gives a contact hyperfine field of zero.", "By Löwdin's projections, Sn's valence shell holds 1.46 s and 3.58 p electrons, of which the p orbital along the axis of Vzz holds 1.21 electrons, and the two across it 1.18 each on average. These counts move charge from anions to cations, so they compare only between sites with like neighbours, and to about 0.03 electron. In our tests an imbalance of under 0.2 electron followed the gradient poorly. In a few test crystals an s electron was worth about +3.6 mm/s of shift, and a p electron −0.4.", "The remaining notes are on the crystal's structure and ground state.", "The magnetic order is undecided, since the lowest states are too close to rank with confidence."]}, "run_times": {"this_property": ["r²SCAN single point with electric field gradients, 2 runs (8 atoms, spin-polarised): 25 s (1,152 k-points) and 40 s (2,366 k-points) on 16 vCPUs (Intel Xeon).", "r²SCAN single point (8 atoms, 1,280 k-points, spin-polarised): 38 s on 16 vCPUs (Intel Xeon).", "Together these used 27 vCPU-minutes."]}}